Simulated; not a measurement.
{"formula": "Hf3Ir2Au3", "space_group": "P-62m", "property": "electric field gradients and quadrupole couplings", "method": {"name": "r²SCAN", "program": "dft", "known_error": "These runs use's own PAW data, which differ from the ground state's."}, "notes": ["The gradients are for atoms at rest. Vzz is the tensor's principal value of largest size. A coupling is the size of eQVzz/h, for the isotope's tabulated quadrupole moment Q (Stone, IAEA, INDC(NDS)-0833, 2021).", "Spin–orbit coupling is left out, which can move the gradients at and beside Hf, Ir and Au. In our tests it moved some heavy elements' by next to nothing, and Bi's in Bi₂Se₃ by over half."], "caution": "Some of these results are doubtful; see the notes after them.", "values": {"sites": {"Hf": {"Vzz_1e21_V_per_m2": 25.6, "asymmetry": 0.29, "isotope": "177Hf", "quadrupole_coupling_size_MHz": 2082, "highest_NQR_line_MHz": 443}, "Ir": {"Vzz_1e21_V_per_m2": 21.4, "asymmetry": 0.0, "isotope": "191Ir", "quadrupole_coupling_size_MHz": 421, "highest_NQR_line_MHz": 211}, "Au": {"Vzz_1e21_V_per_m2": 28.7, "asymmetry": 0.25, "Vzz_axis": "along c (towards a neighbouring Au)", "isotope": "197Au", "quadrupole_coupling_size_MHz": 380, "highest_NQR_line_MHz": 192}}}, "structure": {"cell": {"a": 7.306, "c": 3.161}, "sites": [["Hf", "3f", 0.4087, 0, 0], ["Ir", "2d", "1/3", "2/3", 0.5], ["Au", "3g", 0.7725, 0, 0.5]], "relaxed_in": "r²SCAN", "starting_structure": "a calculated one from the Alexandria database"}, "ground_state": {"method": "r²SCAN", "program": "dft", "energy_above_hull_meV_per_atom": 19, "magnetic_order": "none"}, "notes_on_the_results": {"notes": ["By Löwdin's projections in the DFT code, Au's d orbitals hold 9.60 electrons, and dxy + dx²−y² − (dxz + dyz)/2 − dz² is −0.05, with z along the axis of Vzz. These counts move charge from anions to cations, so they compare only between sites with like neighbours, and to about 0.03 electron. A positive imbalance makes Vzz more positive, but uneven p orbitals, which aren't counted, often outweigh it.", "The gradient at Au is less sure than the known error says. Those of linear gold(I) were 11 to 38% too small, and those of square-planar gold(III) up to 1.9 mm/s off, most of all where the measured one is near zero.", "The gradient at Ir is less sure than the known error says.", "At Hf and Ir, a coarser mesh of k-points may change the gradient by up to a quarter, or by 0.04 × 10²¹ V/m² where it is small."]}, "run_times": {"this_property": ["r²SCAN single point with electric field gradients (8 atoms, 3,146 k-points): 3.8 min on 4 vCPUs (Intel Xeon).", "r²SCAN single point with electric field gradients on a coarser k-mesh as a check (8 atoms, 1,620 k-points): 2.9 min on 4 vCPUs (Intel Xeon).", "r²SCAN single point (8 atoms, 784 k-points): 93 s on 4 vCPUs (Intel Xeon).", "Together these used 33 vCPU-minutes."]}}